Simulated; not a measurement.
{"formula": "ScMgInSn", "space_group": "Pmmm", "property": "Bader charges", "method": {"name": "r²SCAN, with Bader's analysis of the density", "program": "our DFT code", "known_error": "In our tests on over 100 crystals, our DFT code's and VASP's mean charges of an element differed by 0.01 e in the median, and by about 0.3 e at most, in perchlorates, where our DFT code's match a calculation with all the electrons."}, "notes": ["A Bader charge is not an oxidation state: in a salt it's usually smaller, and in an alloy it also counts how the atoms share the space.", "Our own script averages the atoms' charges, and gives any maximum of the density on a bond between two like atoms of a non-metal or metalloid to those atoms.", "Electrons between the atoms, as in an electride, count as an atom's unless the density has a maximum there.", "The values leave out spin–orbit coupling."], "structure": {"cell": {"a": 4.297, "b": 4.5, "c": 4.583}, "sites": [["Sc", "1a", 0, 0, 0], ["Mg", "1g", 0, 0.5, 0.5], ["In", "1d", 0.5, 0, 0.5], ["Sn", "1f", 0.5, 0.5, 0]], "relaxed_in": "r²SCAN", "starting_structure": "a calculated one from the Alexandria database"}, "values": {"mean_charges_e": {"Sc": 1.33, "Mg": 1.44, "In": -1.21, "Sn": -1.56}, "mean_basin_volumes_Å3": {"Sc": 13.5, "Mg": 7.5, "In": 32.1, "Sn": 35.5}}, "ground_state": {"method": "r²SCAN", "program": "our DFT code", "energy_above_hull_meV_per_atom": 41, "magnetic_order": "none"}, "run_times": {"this_property": ["Our DFT code, r²SCAN single point with Bader charges (4 atoms, 2,420 k-points): 34 s on 4 vCPUs (AMD EPYC)."]}}